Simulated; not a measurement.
{"formula": "Tl3Pu2VSe6", "space_group": "C2/m", "property": "electric field gradients and quadrupole couplings", "method": {"name": "r²SCAN+rVV10", "program": "dft", "known_error": "In our tests on 74 crystals, none a known magnet or with a U, 83 quadrupole couplings lay typically 10% from the measured ones, but small ones can be far off, and in four salts with nearly degenerate d orbitals Fe's Mössbauer splittings were mostly 1.6 to 3 times too large."}, "notes": ["The gradients are for atoms at rest. Vzz is the tensor's principal value of largest size. A coupling is the size of eQVzz/h, for the isotope's tabulated quadrupole moment Q (Stone, IAEA, INDC(NDS)-0833, 2021). A site's number counts its element's sites in the structure's order.", "Spin–orbit coupling is left out, which can move the gradients at and beside Tl and Pu. In our tests it moved some heavy elements' by next to nothing, and Bi's in Bi₂Se₃ by over half.", "At Tl1, Tl2, Se1 and Se2, a coarser mesh of k-points may change the gradient by up to a quarter, or by 0.04 × 10²¹ V/m² where it is small.", "We haven't compared a gradient at Tl1 and Tl2 with measurement, so the known error doesn't cover it.", "The gradients are those of the magnetic state, whose order, uneven filling of the orbitals or slight distortion can give a site a gradient or an asymmetry that the structure's symmetry forbids. Where it makes a site's atoms differ, the largest is given. An NQR line leaves out the hyperfine field of that order, which would split it.", "The remaining notes are on the crystal's structure and ground state.", "A partly filled 5f shell has several states in r²SCAN, and a calculation can end in one that is up to 0.1 eV per atom above the lowest, with another gap and another ranking of the magnetic orders.", "r²SCAN puts the filled 5f levels of plutonium too high and the empty ones too low, which can close a gap, and then makes its magnetic order unreliable.", "Without a U, r²SCAN+rVV10 can turn an insulating sulfide or selenide with moments into a metal, as r²SCAN did GaV₄S₈ in our tests, though most such metals had no gap in HSE06 either.", "r²SCAN+rVV10 can give a metal moments that are too large, or that the real one lacks, and can choose the wrong order."], "caution": "Some of these results are doubtful; see the notes after them.", "structure": {"cell": {"a": 7.126, "b": 12.085, "c": 7.979, "beta": 106.49}, "sites": [["Tl", "2a", 0, 0, 0], ["Tl", "4g", 0, 0.3272, 0], ["Pu", "4h", 0, 0.1659, 0.5], ["V", "2d", 0, 0.5, 0.5], ["Se", "4i", 0.2587, 0, 0.7079], ["Se", "8j", 0.222, 0.3433, 0.6983]], "relaxed_in": "r²SCAN+rVV10", "starting_structure": "a calculated one from the Alexandria database"}, "values": {"sites": {"Tl1": {"Vzz_1e21_V_per_m2": -9.14, "asymmetry": 0.42}, "Tl2": {"Vzz_1e21_V_per_m2": -7.55, "asymmetry": 0.05}, "Pu": {"Vzz_1e21_V_per_m2": null}, "V": {"Vzz_1e21_V_per_m2": 1.93, "asymmetry": 0.09, "Vzz_axis": "at 68° to its shortest bond (to Se)", "isotope": "51V", "quadrupole_coupling_size_MHz": 2.43, "highest_NQR_line_MHz": 0.52}, "Se1": {"Vzz_1e21_V_per_m2": 5.03, "asymmetry": 0.8}, "Se2": {"Vzz_1e21_V_per_m2": 4.9, "asymmetry": 0.83}}}, "ground_state": {"method": "r²SCAN+rVV10", "program": "dft", "energy_above_hull_meV_per_atom": 28, "magnetic_order": "ferromagnetic", "kind_of_order_is_decided_in_this_method": false}, "notes_on_the_results": {"notes": ["In 10²¹ V/m², Vzz comes out as +9.42 (asymmetry 0.76) at Pu. That isn't given as a value, since the f shell may be partly filled, and this calculation can't be relied on for which of its orbitals are filled.", "By Löwdin's projections, V's d orbitals hold 3.68 electrons, and dxy + dx²−y² − (dxz + dyz)/2 − dz² is +0.11, with z along the axis of Vzz. These counts move charge from anions to cations, so they compare only between sites with like neighbours, and to about 0.03 electron. A positive imbalance makes Vzz more positive, but uneven p orbitals, which aren't counted, often outweigh it.", "Where the asymmetry is near 1, Vzz's sign and axis say little.", "The remaining notes are on the crystal's structure and ground state.", "The ground state's moments on plutonium are the spins alone, without the orbital moments that spin–orbit coupling brings. The real moments on plutonium, and their order, may be quite different, or they may vanish.", "The magnetic order is undecided, since the lowest states are too close to rank with confidence.", "Spin–orbit coupling takes the ground state's density of states at the Fermi level from 0.27 to 0.33 per eV per atom."]}, "run_times": {"this_property": ["r²SCAN+rVV10 single point with electric field gradients, 2 runs (12 atoms, spin-polarised): 2.3 min (294 k-points) and 11 min (648 k-points) on 16 vCPUs (Intel Xeon).", "r²SCAN+rVV10 single point (12 atoms, 294 k-points, spin-polarised): 4.0 min on 16 vCPUs (Intel Xeon).", "Together these used 4.5 vCPU-hours."]}}